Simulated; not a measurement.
{"formula": "Cs2TlSb", "space_group": "P2_1/m", "property": "spin–orbit splittings at the band edges", "method": {"name": "r²SCAN with spin–orbit coupling", "program": "dft", "known_error": "In our tests on 11 semiconductors with no atom heavier than tellurium, r²SCAN's split-off energies were typically 5% under the measured ones (in Carrier and Wei, arXiv:cond-mat/0403409), while its gaps are usually too narrow, and its spin splittings have had only one test against measurement (Sakano et al., arXiv:1205.3005)."}, "notes": ["The bands, and so the gap, were made self-consistent with spin–orbit coupling, with no atom moved.", "The crystal has an inversion, which with time reversal keeps every level twofold, so no band's spins are split.", "Coordinates of k are in the reciprocal axes of the conventional cell.", "The remaining notes are on the crystal's structure and ground state.", "Without spin–orbit coupling, a narrow gap in r²SCAN+rVV10 of a compound of Sb, Te, Hg or Tl can be too wide as well as too narrow."], "caution": "The crystal's structure or ground state is in some doubt; see the notes after the results.", "structure": {"cell": {"a": 7.74, "b": 4.738, "c": 11.042, "beta": 108.98}, "sites": [["Cs", "2e", 0.2152, 0.25, 0.4244], ["Cs", "2e", 0.7325, 0.25, 0.926], ["Tl", "2e", 0.6488, 0.25, 0.2801], ["Sb", "2e", 0.1569, 0.25, 0.7815]], "relaxed_in": "r²SCAN+rVV10", "starting_structure": "a calculated one from the Alexandria database"}, "values": {"r²SCAN_gap_without_the_coupling_eV": 0.58, "r²SCAN_gap_with_the_coupling_eV": 0.54, "valence_top_at": "near k = (0.19, 0.02, −0.42)", "conduction_bottom_at": "near k = (0.29, 0, −0.21)", "valence_spin_splitting_meV": 0, "valence_spin_splitting_coefficient_α_eV_Å": 0, "conduction_spin_splitting_meV": 0, "conduction_spin_splitting_coefficient_α_eV_Å": 0}, "ground_state": {"method": "r²SCAN+rVV10", "program": "dft", "energy_above_hull_meV_per_atom": 23, "magnetic_order": "none"}, "notes_on_the_results": {"notes": ["Without the coupling, neither edge is a threefold level that lies clear of the other bands, so no split-off energy is given.", "The remaining notes are on the crystal's structure and ground state.", "The crystal lies 23 meV per atom above another structure of this formula, one built by analogy with a form of Cs₂PbSb, in space group Imm2."]}, "run_times": {"this_property": ["r²SCAN single point, 2 runs (8 atoms): 7 s (24 k-points) and 16 s (96 k-points) on 4 vCPUs (Intel Xeon).", "r²SCAN single point with band energies (8 atoms, 60 k-points, bands at 93 k-points): 6 s on 16 vCPUs (AMD EPYC).", "r²SCAN single point with band energies, 2 runs (8 atoms, 60 k-points, bands at 33 k-points): 22 s each on 4 vCPUs (Intel Xeon).", "r²SCAN+SOC single point with band energies (8 atoms, 36 k-points, with a search for the band edges over many further k-points): 7 s on 16 vCPUs (AMD EPYC).", "Together these used 7.9 vCPU-minutes."]}}